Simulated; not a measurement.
{"formula": "CrNi12Ge3", "space_group": "P4/mmm", "property": "plasma frequency and Fermi velocity", "method": {"name": "r²SCAN", "program": "The DFT code and BoltzTraP2 26.3.1", "known_error": "In our tests on 28 metals, its plasma frequencies missed the measured ones by 13% in the median and were mostly too high, most of all in the magnets Fe and FeSn, at 1.7 and 2.6 times the measured."}, "notes": ["BoltzTraP2 interpolated the bands from 1890 irreducible k-points. The sums over the Fermi surface are at 300 K, without spin–orbit coupling. The plasma frequency is Drude's, unscreened. All electrons are taken to have one mean free path λ, which isn't calculated. Correlations that make electrons heavier are left out.", "These are the figures of the magnetic order that is given, and can change much with that order.", "The remaining notes are on the crystal's structure and ground state.", "r²SCAN puts the magnetic metals Cr, Fe and Co too low in energy beside many of their compounds, so one that has been made can seem unstable, most of all where that element is among its competing phases.", "r²SCAN can give a metal moments that are too large, or that the real one lacks, and can choose the wrong order."], "caution": "The crystal's structure or ground state is in some doubt; see the notes after the results.", "values": {"plasma_frequency_eV": 1.88, "rms_fermi_velocity_1e5_m_per_s": 1.54, "resistivity_times_mean_free_path_1e-16_ohm_m2": 24.6, "lowest_plasma_frequency_eV": 1.43, "highest_plasma_frequency_eV": 2.07, "resistivity_times_mean_free_path_along_best_axis_1e-16_ohm_m2": 20.7, "resistivity_times_mean_free_path_along_worst_axis_1e-16_ohm_m2": 39.2, "spin_polarisation_of_current_percent": 21}, "structure": {"cell": {"a": 3.532, "c": 14.103}, "sites": [["Cr", "1a", 0, 0, 0], ["Ni", "1c", 0.5, 0.5, 0], ["Ni", "1d", 0.5, 0.5, 0.5], ["Ni", "2h", 0.5, 0.5, 0.2497], ["Ni", "4i", 0, 0.5, 0.1238], ["Ni", "4i", 0, 0.5, 0.3745], ["Ge", "1b", 0, 0, 0.5], ["Ge", "2g", 0, 0, 0.2498]], "relaxed_in": "r²SCAN", "starting_structure": "a calculated one from the Alexandria database"}, "ground_state": {"method": "r²SCAN", "program": "dft", "energy_above_hull_meV_per_atom": 14, "magnetic_order": "ferromagnetic", "kind_of_order_is_decided_in_this_method": false}, "notes_on_the_results": {"notes": ["The plasma frequency is 2.07 eV in the ab plane and 1.43 along c, with a root mean square of 1.88.", "The resistivity times λ is 20.7 × 10⁻¹⁶ Ω m² in the ab plane and 39.2 along c, with a harmonic mean of 24.6.", "The mean plasma frequency is 1.46 eV for the majority spin and 1.18 eV for the minority spin, which add in squares. In these sums the two spins have 0.44 and 0.19 states per eV and atom, with root-mean-square velocities of 1.43 and 1.78 × 10⁵ m/s. With one relaxation time, the current's spin polarisation is 21%, in favour of the majority spin.", "The remaining notes are on the crystal's structure and ground state.", "The magnetic order is undecided, since the lowest states are too close to rank with confidence."]}, "run_times": {"this_property": ["r²SCAN single point with band energies, 22 runs (16 atoms, 1,352 k-points, spin-polarised): from 50 s (bands at 160 k-points) to 3.3 min (bands at 270 k-points) on 16 vCPUs, summing to 33 min.", "BoltzTraP2, band interpolation and Boltzmann transport, 5 runs (16 atoms): from 7 s (33 bands, 57 irreducible k-points) to 43 s (33 bands, 1,890 irreducible k-points) on 4 vCPUs (AMD EPYC), summing to 80 s.", "Together these used 9.0 vCPU-hours."]}}